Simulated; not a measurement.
{"formula": "Mg2Au5Zn", "space_group": "Pbam", "property": "relaxed structure and formation energy", "method": {"name": "r²SCAN", "program": "dft", "known_error": "On alloys and other crystals with few anions or none in our tests, it missed measured formation enthalpies by 0.05 eV per atom and volumes by 1.5% on average. Its competing phases and elements may have used any of our builds. Put on one zero, their energies agreed within 0.13 meV per atom in nine of ten, but about one magnetic run in fifty ended in another state."}, "notes": ["A learned potential took the relaxation's first steps, and DFT finished it. No distortion of lower symmetry was looked for, except any that an order of spins or orbitals brings, so the crystal may be unstable against one.", "The values with spin–orbit coupling rest on a further run, with no atom moved. All the others leave it out.", "The hull is built from a list of measured and predicted phases of these elements, in the same method. Most of those were relaxed by a learned potential and then loosely by DFT, which in a few left the potential's cell as it was.", "In our tests the cohesive energies of 22 transition metals missed by 0.4 eV per atom on average, and a compound carries its elements' errors in proportion.", "The states at the Fermi level are averaged over about 0.1 eV.", "A label such as Au1 counts that element's sites, in the structure's order.", "The formation energy is relative to hcp Mg, fcc Au and hcp Zn.", "Our list of phases has no other structure of this formula, so none was compared."], "values": {"formation_energy_eV_per_atom": -0.414, "energy_above_hull_meV_per_atom": 5, "cohesive_energy_eV_per_atom": 3.16, "band_gap_eV": 0.0, "states_at_fermi_level_per_eV_per_atom": 0.26, "unenhanced_sommerfeld_coefficient_mJ_per_K2_per_mol_of_atoms": 0.61, "density_g_per_cm3": 13.48, "volume_Å3_per_atom": 16.92, "magnetic_order": "none", "formation_energy_with_spin_orbit_eV_per_atom": -0.422, "band_gap_with_spin_orbit_eV": 0.0, "states_at_fermi_level_with_spin_orbit_per_eV_per_atom": 0.26, "dimensions_of_bonding": 3, "is_polar": false, "nearest_neighbours_Å": {"Au–Zn": 2.67, "Mg–Au": 2.82}, "neighbours": {"Mg": "10 Au at 2.82 to 2.88 Å and 2 Zn at 3.16 Å [cuboctahedron]", "Au1": "2 Zn at 2.83 Å, 4 Mg at 2.86 Å and 6 Au (2 at 2.91 and 4 at 2.99 Å) [cuboctahedron]", "Au2": "2 Zn at 2.67 Å, 4 Mg at 2.82 to 2.88 Å and 6 Au (2 at 2.97, 2 at 2.99 and 2 at 3.10 Å)", "Au3": "1 Zn at 2.74 Å, 4 Mg (2 at 2.83 and 2 at 2.86 Å) and 7 Au at 2.83 to 3.10 Å [cuboctahedron]", "Zn": "8 Au (4 at 2.67, 2 at 2.74 and 2 at 2.83 Å) and 4 Mg at 3.16 Å [distorted cuboctahedron]"}, "shortest_distances_of_other_pairs_Å": {"Mg–Mg": 3.77}, "lowest_mixture_of_other_formulas": [{"formula": "MgAu3", "space_group": "Cmcm", "share_of_atoms": 0.5, "formation_energy_eV_per_atom": -0.408, "structure_is_from": "the Materials Project"}, {"formula": "MgAu2Zn", "space_group": "P6_3/mmc", "share_of_atoms": 0.5, "formation_energy_eV_per_atom": -0.431, "structure_is_from": "OQMD"}], "energy_above_that_mixture_meV_per_atom": 5}, "structure": {"cell": {"a": 5.653, "b": 11.246, "c": 4.259}, "sites": [["Mg", "4g", 0.192, 0.1392, 0], ["Au", "2b", 0, 0, 0.5], ["Au", "4g", 0.1934, 0.3954, 0], ["Au", "4h", 0.0508, 0.7423, 0.5], ["Zn", "2d", 0, 0.5, 0.5]], "relaxed_in": "r²SCAN", "before_relaxation": {"source": "a calculated one from the Alexandria database", "space_group": "Pbam", "cell": {"a": 5.675, "b": 11.378, "c": 4.335}, "sites": [["Mg", "4g", 0.1916, 0.1392, 0], ["Au", "2b", 0, 0, 0.5], ["Au", "4g", 0.1921, 0.3956, 0], ["Au", "4h", 0.0507, 0.7436, 0.5], ["Zn", "2d", 0, 0.5, 0.5]]}}, "notes_on_the_results": {"notes": ["The relaxed crystal is itself among the listed phases, one from Alexandria.", "No lower state came from starting with parallel spins."]}, "run_times": {"relaxation_and_ground_state": ["The learned potential PET-MAD, first guess at the structure, which DFT may not use (16 atoms): 12 s on 4 vCPUs (AMD EPYC).", "r²SCAN single point, 2 runs (16 atoms): 15 s (120 k-points, light settings) and 21 s (32 k-points, spin-polarised) on 4 vCPUs (AMD EPYC).", "r²SCAN single point, 3 runs (16 atoms): from 11 s (120 k-points, spin-polarised, light settings) to 14 s (378 k-points) on 16 vCPUs (AMD EPYC), summing to 37 s.", "r²SCAN relaxation (16 atoms, 140 k-points, 6 steps): 15 s on 16 vCPUs (AMD EPYC).", "r²SCAN single point with band energies (16 atoms, 180 k-points, bands at 177 k-points): 26 s on 16 vCPUs (AMD EPYC).", "r²SCAN single point with density of states (16 atoms, 64 k-points, 512-point k-mesh for the density of states): 13 s on 16 vCPUs (AMD EPYC).", "r²SCAN+SOC single point with density of states (16 atoms, 64 k-points, 512-point k-mesh for the density of states): 43 s on 16 vCPUs (AMD EPYC).", "Together these used 39 vCPU-minutes."]}}